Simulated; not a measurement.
{"formula": "In2TiBr2Cl4", "space_group": "C2/m", "property": "orbital make-up of the electronic states", "method": {"name": "r²SCAN+U+rVV10 (U = 1.4 eV on Ti), with Löwdin's projections of the states", "program": "our DFT code", "known_error": "In our tests on eleven compounds of Cr to Ni, VASP's U, which acts on other orbitals than our DFT code's, gave the d states 1 to 9 points more of the valence edge, in one made the lowest empty state another band's, and moved the d states' centre up by up to 0.4 eV and the anion's p down by up to 0.6 in the five where those were compared, while another choice of orbitals often changes a share by 10 to 60% of itself."}, "notes": ["Our DFT code projects the states on free atoms' orbitals, made orthogonal by Löwdin's method, and our own script averages over energy, so counts and shares are approximate.", "A shell's centre is the mean energy of the middle 80% of its filled states, over all its element's atoms, and its marks are the means around their 10% and 90% points. Its count includes its share of the bonds, so a formally empty shell has one too.", "Energies are from the valence-band top, and states are counted down to −17 eV. A shell may have gaps between its marks, so its centre is a mean and needn't be a level. Weight in a distant band can pull a mark far out, and the centre too.", "The U lowers the filled states of the shell that it acts on and raises the empty ones, so these figures depend on its size.", "The shares of the highest filled and the lowest empty state are means over any states that are degenerate with them. Those within 0.3 eV can differ, since a flatter band nearby can outweigh that state.", "The rest of the states lies in shells that aren't named, such as most elements' outer s, or in no orbital, as between the atoms. Most metals' empty p shells aren't projected on, so their neighbours' counts and shares take in part of that weight.", "These states are calculated without spin–orbit coupling, which would split Br 4p and In 5p.", "The remaining notes are on the crystal's structure and ground state.", "In our tests on five chlorides and bromides, the gap in r²SCAN with a U was up to 1.5 eV too narrow."], "structure": {"cell": {"a": 12.364, "b": 6.861, "c": 6.922, "beta": 124.57}, "sites": [["In", "4i", 0.2463, 0, 0.7713], ["Ti", "2a", 0, 0, 0], ["Br", "4i", 0.2469, 0, 0.2906], ["Cl", "8j", 0.0195, 0.2403, 0.7819]], "relaxed_in": "r²SCAN+U+rVV10 (U = 1.4 eV on Ti)", "starting_structure": "a calculated one from the Alexandria database"}, "values": {"filled_shells": {"In 5s": {"electrons_per_atom": 1.9, "centre_eV": -2.19, "lower_mark_eV": -4.7, "upper_mark_eV": -0.5}, "In 5p": {"electrons_per_atom": 0.8, "centre_eV": null, "lower_mark_eV": null, "upper_mark_eV": -1.7}, "Ti 3d": {"electrons_per_atom": 2.4, "centre_eV": null, "lower_mark_eV": null, "upper_mark_eV": -1.8}, "Br 4p": {"electrons_per_atom": 5.3, "centre_eV": -2.44, "lower_mark_eV": -4.2, "upper_mark_eV": -1.1}, "Cl 3p": {"electrons_per_atom": 5.4, "centre_eV": -2.98, "lower_mark_eV": -4.5, "upper_mark_eV": -1.5}}, "shares_within_0.3_eV_of_the_valence_band_top_percent": {"In 5s": 50, "Br 4p": 31, "Cl 3p": 16, "Ti 3d": 2, "In 5p": 1, "the rest": 1}, "shares_within_0.3_eV_of_the_conduction_band_bottom_percent": {"Ti 3d": 83, "Cl 3p": 8, "In 5p": 4, "Br 4p": 4, "In 5s": 1, "the rest": 1}, "shares_of_the_highest_filled_state_percent": {"In 5s": 51, "Br 4p": 32, "Cl 3p": 16, "the rest": 1}, "shares_of_the_lowest_empty_state_percent": {"Ti 3d": 87, "In 5p": 6, "Cl 3p": 5, "Br 4p": 1, "the rest": 1}}, "ground_state": {"method": "r²SCAN+U+rVV10", "program": "our DFT code", "energy_above_hull_meV_per_atom": 64, "magnetic_order": "none"}, "notes_on_the_results": {"notes": ["Part of In 5p lies far down, among the s bands, which pull its lower mark down to −15.3 eV, and can pull its centre too, which comes out at −5.48 eV, so neither is given as a value.", "Part of Ti 3d lies far down, among the s bands, which pull its lower mark down to −8.8 eV, and can pull its centre too, which comes out at −3.64 eV, so neither is given as a value."]}, "run_times": {"this_property": ["Our DFT code, r²SCAN+U+rVV10 single point with density of states (9 atoms, 5×5×5 k-mesh, 1,210-point k-mesh for the density of states): 52 s on 16 vCPUs (Intel Xeon)."]}}